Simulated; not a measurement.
{"formula": "MgZn7Se8", "space_group": "F-43m", "property": "a dopant's or impurity's charge states, levels and formation energy", "of": {"defect": "Al on Zn's site", "site": ["Zn", "24g", 0.0001, 0.25, 0.25]}, "series": ["Guests on Zn's site in MgZn7Se8 (F-43m)", "Al on Zn's site in different crystals"], "results": {"r²SCAN": {"method": {"name": "r²SCAN supercell at one k-point, searched from several starting structures in PBEsol, corrected for its size, and set against HSE06's band edges, with the energies of the states that are stable or nearly so from a larger supercell of 128 atoms", "program": "VASP 6.6.1 for the supercells and the alignment of the band edges, and our DFT code for the host's permittivities, gap in HSE06 and competing phases, with our own scripts for the search, the relaxations and the size correction", "known_error": "As it's run here, 16 levels of single donors were 0.12 eV from measured ones on average, or 39% of their mean depth. It gave no value for 4 more, which may be the harder ones. The tests of the method as it's run here weren't blind: the calculation, and our rules for which values count, were refined after results on those cases had been seen, though nothing was fitted to them. With earlier builds and no larger supercell, a blind test missed our pass mark on 20 donors, whose depths were 0.15 eV from measured ones on average (75% of the mean depth). Formation energies were checked only for 8 interstitial 3d metals in Si, and were 0.43 eV (16%) from measured ones on average, and mostly too low.", "formation_energies": "They are VASP's, all raised by 0.04 eV, which is our DFT code's difference from it on single points at a charge of +1, each with its own elements. That is because VASP's PAW files here are lighter."}, "values": {"host_band_gap_in_HSE06_eV": 2.5, "stable_charges": [1, 0], "transition_levels": [{"charges": "+1/0", "rests_on": "a hydrogen-like model with r²SCAN's band mass", "above_valence_band_eV": 2.47, "below_conduction_band_eV": 0.02, "kind": "shallow donor"}], "formation_energy_with_fermi_level_at_valence_band_top_eV": {"+1": -1.6, "0": 0.87}, "formation_energy_with_fermi_level_in_mid_gap_eV": -0.35, "growth_for_these_energies": {"favours_the_defect": "most", "chemical_potentials_from_elements_at_0_K_eV": {"Al": -0.07, "Zn": 0.0}, "in_equilibrium_with": ["the phases into which the crystal would decompose, in its place", "elemental Zn", "solid ZnSe from the Materials Project", "solid ZnAl₂Se₄ from the Materials Project"]}}, "bader_charges": {"method": "Bader's partition of r²SCAN's density in our DFT code, on VASP's structures and spins, in units of e. They are usually much smaller than formal charges.", "by_the_cell's_charge": {"+1": {"guest": 2.25, "atom_that_it_replaces": 0.84, "nearest_neighbours": [{"element": "Se", "count": 4, "mean_charge": -1.18, "in_the_perfect_crystal": -0.94}]}}}, "second_code": {"method": "Our DFT code repeated the stable states in r²SCAN as single points on VASP's structures and spins, with its own PAW files and its own energies of the elements. It then searched each for a lower electronic state, with the spin free and the atoms held. The structures, the band edges, any change in a larger supercell and any hydrogen-like estimate are taken from the first calculation, so those aren't checked.", "formation_energy_from_the_elements_in_mid_gap": {"VASP_eV": -0.45, "dft_eV": -0.42, "difference_as_percent": 7.8}, "search_by_charge": {"+1": "It found no state more than 0.05 eV lower."}}}, "HSE06": {"method": {"name": "HSE06 supercell at one k-point, with the atoms relaxed from where r²SCAN left them after a search in PBEsol, and corrected for its size, with r²SCAN's changes of energy in a larger supercell of 128 atoms", "program": "Our DFT code, after the semilocal runs in VASP 6.6.1, with our own scripts for the search, the relaxations and the size correction", "known_error": "As it's run here, 19 levels of single donors were 0.10 eV from measured ones on average, or 32% of their mean depth. It gave no value for 1 more, which may be the harder ones. The tests of the method as it's run here weren't blind: the calculation, and our rules for which values count, were refined after results on those cases had been seen, though nothing was fitted to them. With an earlier build of VASP, no larger supercell and the atoms held, a blind test missed our pass mark on 20 donors, whose depths were 0.13 eV from measured ones on average (59% of the mean depth)."}, "values": {"host_band_gap_eV": 2.5, "stable_charges": [1, 0], "transition_levels": [{"charges": "+1/0", "rests_on": "a hydrogen-like model with r²SCAN's band mass", "above_valence_band_eV": 2.47, "below_conduction_band_eV": 0.02, "kind": "shallow donor"}]}}, "DD-RSH-CAM": {"method": {"name": "DD-RSH-CAM supercell at one k-point, with the atoms relaxed from where r²SCAN left them after a search in PBEsol, and corrected for its size, with r²SCAN's changes of energy in a larger supercell of 128 atoms", "program": "Our DFT code, after the semilocal runs in VASP 6.6.1, with our own scripts for the search, the relaxations and the size correction", "known_error": "As it's run here, 20 levels of single donors were 0.15 eV from measured ones on average, or 50% of their mean depth, and mostly too deep. The tests of the method as it's run here weren't blind: the calculation, and our rules for which values count, were refined after results on those cases had been seen, though nothing was fitted to them. With an earlier build of VASP, no larger supercell and the atoms held, a blind test missed our pass mark on 17 donors, whose depths were 0.19 eV from measured ones on average (79% of the mean depth)."}, "values": {"host_band_gap_eV": 3.2, "stable_charges": [1, 0], "transition_levels": [{"charges": "+1/0", "rests_on": "a hydrogen-like model with r²SCAN's band mass", "above_valence_band_eV": 3.18, "below_conduction_band_eV": 0.02, "kind": "shallow donor"}]}}}, "agreement": "The functionals r²SCAN, HSE06 and DD-RSH-CAM agree that this defect can turn positive (a donor level), and that it is stable at a charge of +1 and 0. A level counts here however deep it is, and needn't dope the crystal. The one level that can be compared is (+1/0): r²SCAN, HSE06 and DD-RSH-CAM make it shallow by the same hydrogen-like model, and differ by under 1% of the gap. These results aren't independent: the hybrids start from r²SCAN's structures and spins, or from each other's, and try no other charge, and r²SCAN takes HSE06's band edges.", "formation_energy_from_the_elements_in_mid_gap": {"about": "The guest comes from its element at 0 K, and any atom that it replaces returns to its own, so no compound limits their chemical potentials. The Fermi level is in the middle of HSE06's gap, and each method has its own lowest charge there. The elements have r²SCAN's structures and magnetic orders in each method, but for weak moments and moves worth under 0.05 eV, and any change that r²SCAN found in a larger supercell is added in each. Unless it's noted otherwise, the r²SCAN and rev-vdW-DF2 values are VASP's, shifted by our DFT code's difference from it on single points in r²SCAN. The HSE06 value comes from the same code and supercells as its levels, with no dispersion forces. The rev-vdW-DF2 value comes from single points in VASP on r²SCAN's structures and spins, at each charge within 0.5 eV of the lowest in r²SCAN. HSE06's and rev-vdW-DF2's formation energies haven't been checked against measurements.", "r²SCAN": {"program": "VASP, shifted towards our DFT code", "charge": 1, "energy_eV": -0.42}, "HSE06": {"program": "our DFT code", "charge": 1, "energy_eV": -0.39, "by_charge_with_fermi_level_at_valence_band_top_eV": {"+1": -1.64}}, "rev-vdW-DF2": {"program": "VASP, shifted towards our DFT code", "charge": 1, "energy_eV": -0.43}, "agreement": {"on_the_sign": "they agree", "spread_eV": 0.04, "spread_as_percent_of_the_mean_size": 10}}, "explaining_quantities": {"about": "These are for the first supercell, and the charges that came out stable, except those whose energy is only an estimate. Each functional relaxes from the last one's structure, and stops once it's predicted to gain under 8 meV more (16 in r²SCAN, after its first step), so distances may be a few hundredths of an Å off its own minimum, or still the last one's. One k-point can split bonds that should be equal, by as much as 6% for a soft centre in a narrow gap, and so a splitting of that size doesn't show a real distortion. A guest's move off its site may be false too. Orbitals are Kohn–Sham ones at the supercell's one k-point, which misses the band edges, and count from that functional's own valence-band top with no correction for the cell's charge, so they aren't transition levels. The nearest atoms needn't all be bonded.", "host_band_edges_on_r²SCAN's_structure_with_the_mean_potentials_aligned": {"r²SCAN": {"valence_band_top_eV": 0.0, "conduction_band_bottom_eV": 1.95}, "HSE06": {"valence_band_top_eV": -0.34, "conduction_band_bottom_eV": 2.16}}, "host_static_permittivity_in_r²SCAN_principal_values": [9.2, 9.2, 9.2], "r²SCAN": {"moments_and_shares": "within VASP's atomic spheres", "nearest_atoms_of_the_replaced_atom_Å": {"Se": [2.45, 2.45, 2.47, 2.47]}, "by_charge": {"+1": {"nearest_atoms_Å": {"Se": [2.4, 2.4, 2.41, 2.41]}, "guest_off_its_site_Å": 0.01, "largest_move_of_a_host_atom_Å": 0.06, "the_cell's_moment_μB": 0, "highest_filled_orbital": {"eV": -0.19, "percent_on_the_guest": 0}, "lowest_empty_orbital": {"eV": 2.72, "percent_on_the_guest": 1}}}}, "HSE06": {"moments_and_shares": "Hirshfeld's and Voronoi's, in our DFT code", "nearest_atoms_of_the_replaced_atom_Å": {"Se": [2.45, 2.45, 2.47, 2.47]}, "by_charge": {"+1": {"nearest_atoms_Å": {"Se": [2.4, 2.41, 2.42, 2.42]}, "guest_off_its_site_Å": 0.01, "largest_move_of_a_host_atom_Å": 0.05, "the_cell's_moment_μB": 0, "highest_filled_orbital": {"eV": -0.21, "percent_on_the_guest": 0}, "lowest_empty_orbital": {"eV": 3.27, "percent_on_the_guest": 2}}}}, "DD-RSH-CAM": {"moments_and_shares": "Hirshfeld's and Voronoi's, in our DFT code", "nearest_atoms_of_the_replaced_atom_Å": {"Se": [2.46, 2.46, 2.47, 2.47]}, "by_charge": {"+1": {"nearest_atoms_Å": {"Se": [2.38, 2.38, 2.39, 2.39]}, "guest_off_its_site_Å": 0.01, "largest_move_of_a_host_atom_Å": 0.08, "the_cell's_moment_μB": 0, "highest_filled_orbital": {"eV": -0.21, "percent_on_the_guest": 0}, "lowest_empty_orbital": {"eV": 3.96, "percent_on_the_guest": 3}}}}}, "structure": {"host": {"relaxed_in": "r²SCAN", "relaxed_by": "our DFT code", "cell": {"a": 11.404}, "sites": [["Mg", "4a", 0, 0, 0], ["Zn", "4b", 0.5, 0.5, 0.5], ["Zn", "24g", 0.0001, 0.25, 0.25], ["Se", "16e", 0.128, 0.128, 0.128], ["Se", "16e", 0.6251, 0.6251, 0.6251]], "starting_structure": "an ordered model of a disordered alloy, made by putting other elements into a structure from the Materials Project or the Crystallography Open Database and relaxing it with the learned potential PET-OMat"}, "defect_in_r²SCAN": {"supercell_vectors_Å": [[0.0, 11.404, 0.0], [-11.404, 0.0, 0.0], [0.0, 0.0, 11.404]], "the_16_nearest_atoms_from_the_guest_by_charge_Å": {"+1": [["Se", 1.43, 1.36, 1.36], ["Se", 1.43, -1.36, -1.36], ["Se", -1.39, -1.39, 1.4], ["Se", -1.39, 1.4, -1.4], ["Mg", -0.01, 2.87, 2.86], ["Mg", -0.01, -2.86, -2.87], ["Zn", -2.87, 2.86, 0.04], ["Zn", -2.87, -0.04, -2.87], ["Zn", -2.87, 0.04, 2.87], ["Zn", 0.04, 2.87, -2.88], ["Zn", -2.87, -2.87, -0.03], ["Zn", 2.86, -2.88, 0.04], ["Zn", 2.87, 0.04, -2.88], ["Zn", 2.87, 2.88, -0.03], ["Zn", 2.86, -0.03, 2.88], ["Zn", 0.03, -2.88, 2.87]]}}}, "notes": {"on all the methods": ["Charges from +1 to −1 were calculated, in a supercell of 64 atoms whose images lie 11.4 Å apart. There, at one mean-value k-point, away from Γ, VASP relaxed 27 defect structures with PBEsol, and then, with r²SCAN, the best at each charge that the defect held. A relaxation stops, often at its first step in the second functional, once it is predicted to gain under 4 meV more in the first or 8 meV in the second (16 after its first step), and that gain is counted. One that runs out of steps may have up to 50 meV left. The size correction (after Kumagai and Oba) uses a static permittivity of 9.2. Of the structures in PBEsol, 4 began from random distortions on the reported site, at a charge of +1. Where PBEsol left other forms near the best there, the lowest few were relaxed in r²SCAN too. Last, one in PBEsol began from the best structure of a nearby charge. That stage found no clearly lower state that is counted. Each of two sites of Zn had its own search through the charges. The numbers here are for the site Zn2, on which the defect costs least in r²SCAN, to within 0.05 eV, at a charge of +1.", "The levels on the other site are only for information, and are from r²SCAN's energies in the first supercell, counted from HSE06's valence-band top. On Zn1 it costs 0.03 eV more in mid-gap, and has (+1/0) shallow, about 0.023 eV from the conduction-band bottom by a hydrogen-like model.", "Only the nearest neighbours are listed, so longer bonds may be left out.", "An element's sites are numbered in the order in which the structure lists them.", "Every value leaves out spin–orbit coupling, which in r²SCAN narrows the host's gap by 0.12 eV (6%).", "The host was relaxed with its symmetry kept. On a coarser k-mesh that both codes took, VASP's gap with the supercell's PAW files differs from our DFT code's in HSE06 by −0.019 eV (−0.7%), and in DD-RSH-CAM by −0.023 eV (−0.7%).", "DD-RSH-CAM's share of exact exchange comes from the electronic permittivity in r²SCAN, and wasn't made self-consistent. Fitted to the screening in the random-phase approximation on r²SCAN's bands, its inverse range is 1.22 Å⁻¹.", "The search can still miss a lower structure. In 91 settled defects of a random sample, twelve further random starting structures at each charge that they held lowered the least energy at some Fermi level by over 0.1 eV in 11, in r²SCAN's first supercell. The median of those falls was 0.4 eV (17% of the gap), and the largest 1.9 eV. Counting unstable charges too, 27 of 424 states fell by over 0.1 eV. This record's values include no such further random structures.", "To scale any error here, 0.1 eV is 4% of this crystal's gap in HSE06. The tests and other runs of ours that the methods' notes cite mostly used earlier builds of the programs."], "on r²SCAN": ["Aligned by the mean electrostatic potential, HSE06's valence-band top lies 0.34 eV below r²SCAN's, and its conduction-band bottom 0.20 eV above r²SCAN's, whose gap is 1.95 eV with the supercell's settings. Unless it is said below, a deep level stays put while those edges move, so its depth changes by that edge's shift.", "With r²SCAN, VASP also relaxed the states that are stable or nearly so in a larger supercell, of 128 atoms whose images lie 16.1 Å apart, and corrected them likewise. That changed their energies by +0.04 eV at +1. The results include those changes, while the structures are the first cell's. Any other charge takes the change of the nearest one that was repeated. Counting from the valence-band top, the first cell alone gave (+1/0) shallow, about 0.023 eV from the conduction-band bottom by a hydrogen-like model.", "The level (+1/0) is shallow: no deeper state of its electron was found by a search that began in PBEsol, and a hydrogen-like model with a calculated band mass of 0.14 free-electron masses binds it by roughly 0.023 eV.", "At a charge of +1, it has 4 Se at 2.41 Å, where Zn had 4 Se at 2.46 Å.", "These energies put the crystal 8 meV per atom above its competing phases of other formulas, which is within the functional's error, so it is taken as level with them, which narrows the chemical potentials' range or fixes them.", "With the Fermi level at the valence-band top, the formation energy is 4.34 eV at a charge of −1. By these runs that charge is never stable, and in a larger cell the defect may not keep it.", "With the Fermi level less than 1.60 eV above the valence-band top its energy is below zero, so it would form until it had pushed the Fermi level back.", "HSE06 often makes so wide a gap too narrow, by a few tenths of an eV or, in the widest, by over 2 eV, so levels may lie further from one edge or both than is given, and one just inside the true gap may be missed. The edges' error also passes into the formation energies of charged states, and of those with a shallow or localised carrier.", "The chemical potentials rest on energies at 0 K in r²SCAN, by our DFT code, of the elements, the host and any competing phases, each relaxed within its symmetry and searched for lower magnetic states in small cells. Those phases were picked from lists of known and predicted crystals by earlier calculations and learned potentials' estimates, so one may have been missed. Unmeasured cells that seem to be only the host with a little of the guest weren't counted."], "on HSE06": ["Our DFT code then relaxed the perfect cell and three of the defect's structures in HSE06, on the same lattice. The perfect cell's atoms hardly moved. The valence-band top and the gap of 2.50 eV are HSE06's by our DFT code for the crystal's own cell, whose atoms were relaxed likewise, but on a k-mesh and with its symmetry kept. That hardly changed the gap.", "At each structure's end our DFT code searched for a lower electronic state, with the net spin free. The atoms were held in that search, so it can miss a state that is lower only once they have moved. For the states that count it found none more than 0.03 eV lower.", "With r²SCAN, VASP also relaxed the states that are stable or nearly so in a larger supercell, of 128 atoms whose images lie 16.1 Å apart, and corrected them likewise. That changed their energies by +0.04 eV at +1. HSE06 wasn't run in that cell, and its energies at those charges are given the same changes. Any other charge takes the change of the nearest one that was repeated.", "As the Fermi level rises through the gap, the defect's charge goes from +1 to 0. (+1/0) is shallow: no deeper state of its electron was found, and a hydrogen-like model with a calculated band mass of 0.14 free-electron masses binds it by roughly 0.023 eV. No negative state was found to be stable in the gap.", "Counting from the valence-band top, the study from r²SCAN's energies, in the same gap, has (+1/0) shallow, about 0.023 eV from the conduction-band bottom by a hydrogen-like model.", "At a charge of +1, it has 4 Se at 2.41 Å, where Zn had 4 Se at 2.46 Å.", "In HSE06 some of the charge is in a band at a charge of 0, so that state is left out.", "The defect's own relaxation in HSE06 gained 0.01 eV at +1 and 0.02 eV at −1.", "These further numbers aren't settled. A state at a charge of 0 isn't counted, since some of the charge is in a band. If it is counted, then by HSE06's own states, at +1, 0 and −1, (+1/0) lies 0.56 eV inside the conduction band. The energy of so spread an electron depends on the cell. At its one k-point, the perfect crystal's lowest empty level lies 0.86 eV above the conduction-band bottom, and the electron gains up to 0.09 eV by exchange with itself.", "A shallow level's depth isn't the hybrid's own, since the model takes the mass and permittivity that the study in r²SCAN used. HSE06 often makes so wide a gap too narrow, by a few tenths of an eV or, in the widest, by over 2 eV, so levels may lie further from one edge or both than is given, and one just inside the true gap may be missed."], "on DD-RSH-CAM": ["Our DFT code then relaxed the perfect cell and three of the defect's structures in DD-RSH-CAM, on the same lattice. The perfect cell's atoms moved by up to 0.01 Å, which gained 0.02 eV, and the defect's structures were given the same moves beforehand. The valence-band top and the gap of 3.20 eV are DD-RSH-CAM's by our DFT code for the crystal's own cell, whose atoms were relaxed likewise, but on a k-mesh and with its symmetry kept. That hardly changed the gap. DD-RSH-CAM's share of exact exchange falls from 100% at short range to 16% at long range, which is the inverse of the crystal's electronic permittivity, and is half way between at 0.4 Å.", "At each structure's end our DFT code searched for a lower electronic state, with the net spin free. The atoms were held in that search, so it can miss a state that is lower only once they have moved. For the states that count it found none more than 0.03 eV lower.", "With r²SCAN, VASP also relaxed the states that are stable or nearly so in a larger supercell, of 128 atoms whose images lie 16.1 Å apart, and corrected them likewise. That changed their energies by +0.04 eV at +1. DD-RSH-CAM wasn't run in that cell, and its energies at those charges are given the same changes. Any other charge takes the change of the nearest one that was repeated.", "As the Fermi level rises through the gap, the defect's charge goes from +1 to 0. (+1/0) is shallow: no deeper state of its electron was found, and a hydrogen-like model with a calculated band mass of 0.14 free-electron masses binds it by roughly 0.023 eV. No negative state was found to be stable in the gap (though the crossing (+1/−1) lies only 0.27 eV inside the conduction band).", "Counting from the valence-band top, the study from r²SCAN's energies, in HSE06's gap of 2.5 eV, has (+1/0) shallow, about 0.023 eV from the conduction-band bottom by a hydrogen-like model.", "At a charge of +1, it has 4 Se at 2.39 Å, where Zn had 4 Se at 2.46 Å.", "At a charge of −1 it can rearrange, but the best such structure that was found misses being stable by 0.57 eV where it comes nearest: it has 3 Se at 2.44 Å and 1 Zn at 2.51 Å, where Zn had 4 Se at 2.46 Å (of which 1 Se is now 3.39 Å away), and lies 1.1 Å off the site, and one Zn atom has moved 0.8 Å towards the defect's site.", "In DD-RSH-CAM some of the charge is in a band at a charge of 0, so that state is left out.", "The defect's own relaxation in DD-RSH-CAM gained 0.01 eV at +1 and 0.04 eV at −1.", "These further numbers aren't settled. A state at a charge of 0 isn't counted, since some of the charge is in a band. If it is counted, then by DD-RSH-CAM's own states, at +1, 0 and −1, (+1/0) lies 0.37 eV inside the conduction band. The energy of so spread an electron depends on the cell. At its one k-point, the perfect crystal's lowest empty level lies 0.85 eV above the conduction-band bottom, and the electron gains up to 0.26 eV by exchange with itself.", "A shallow level's depth isn't the hybrid's own, since the model takes the mass and permittivity that the study in r²SCAN used."]}, "run_times": ["HSE06 single point, with a search for lower states, in our DFT code (64 atoms): 235 s on 8 vCPUs (AMD EPYC).", "HSE06 relaxation, with a search for lower states, in our DFT code, 4 runs (64 atoms): 91 to 382 s each on 8 vCPUs (AMD EPYC, Intel Xeon).", "HSE06 band edges of the host in our DFT code (16 atoms): 20 s on 16 vCPUs (AMD EPYC).", "HSE06 relaxation of the host's own cell in our DFT code (16 atoms): 105 s on 8 vCPUs (Intel Xeon).", "HSE06 band edges of the host in our DFT code (16 atoms): 64 s on 8 vCPUs (AMD EPYC).", "DD-RSH-CAM single point, with a search for lower states, in our DFT code (64 atoms): 280 s on 8 vCPUs (AMD EPYC).", "DD-RSH-CAM relaxation, with a search for lower states, in our DFT code, 4 runs (64 atoms): 210 to 1,011 s each on 8 vCPUs (AMD EPYC, Intel Xeon).", "DD-RSH-CAM band edges of the host in our DFT code (16 atoms): 48 s on 16 vCPUs (AMD EPYC).", "DD-RSH-CAM relaxation of the host's own cell in our DFT code (16 atoms): 224 s on 8 vCPUs (Intel Xeon).", "DD-RSH-CAM band edges of the host in our DFT code (16 atoms): 260 s on 8 vCPUs (Intel Xeon).", "HSE06 single point of a reference in our DFT code, 2 runs (1 to 2 atoms): 11 to 15 s each on 8 vCPUs (AMD EPYC).", "r²SCAN single point, with a search for lower states, in our DFT code, 2 runs (64 atoms): 57 to 137 s each on 8 vCPUs (AMD EPYC, Intel Xeon).", "r²SCAN single point of a reference in our DFT code, 2 runs (1 to 2 atoms): 3 to 4 s each on 8 vCPUs (AMD EPYC)."]}